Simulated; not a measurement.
{"formula": "Sr7Sn(BO3)6", "space_group": "R-3", "property": "large polarons", "method": {"name": "r²SCAN, by Fröhlich's model and Feynman's solution of it, from the band masses, the Born charges and the vibrations at Γ", "program": "dft", "known_error": "In our tests on six simple semiconductors and halides, the electrons' coupling lay within 20% of the value that follows from measurements in five (listed by Devreese, arXiv:cond-mat/0004497) and was half of it in CuCl (whose measured phonon we took from memory), and holes, edges of d or f bands and compounds of Pb, Bi or Po weren't tested."}, "notes": ["Spin–orbit coupling is left out. Where an edge is made of the levels of Sn, other than s levels, it can change that carrier's mass severalfold, and the other values change with the mass.", "Masses are in electron masses, at the polar phonons' energy from each band edge, and α is the Fröhlich coupling. The model leaves out short-range forces, which can trap a carrier whatever its α.", "Here k is in the reciprocal vectors of the cell that is given.", "The remaining notes are on the crystal's structure and ground state.", "The gap in r²SCAN is typically 20 to 30% too narrow, by our tests."], "caution": "Some of these results are doubtful; see the notes after them.", "structure": {"cell": {"a": 12.474, "c": 9.245}, "sites": [["Sr", "3a", 0, 0, 0], ["Sr", "18f", 0.0349, 0.4643, 0.3068], ["Sn", "3b", 0, 0, 0.5], ["B", "18f", 0.0561, 0.1953, 0.2453], ["O", "18f", 0.0047, 0.2609, 0.191], ["O", "18f", 0.0294, 0.1559, 0.3903], ["O", "18f", 0.0363, 0.8644, 0.1684]], "relaxed_in": "r²SCAN", "starting_structure": "a calculated one from the Materials Cloud three-dimensional crystals database, as copied in the data set Massive Atomic Diversity"}, "values": {"electron_frohlich_coupling": 3.56, "electron_polaron_binding_meV": 180, "electron_polaron_mass_m_e": 1.5, "hole_frohlich_coupling": 15.5, "hole_polaron_binding_meV": null, "hole_polaron_mass_m_e": null, "mean_longitudinal_polar_phonon_meV": 48}, "ground_state": {"method": "r²SCAN", "program": "dft", "energy_above_hull_meV_per_atom": 0, "magnetic_order": "none"}, "notes_on_the_results": {"notes": ["ε∞ is 2.97 and ε₀ is 11.2, and 1/ε∞ − 1/ε₀, as a mean over directions, is 0.247. The longitudinal polar modes that screen most lie between 18 and 167 meV. One mean stands for them only roughly.", "Electrons, at Γ: the conductivity mass is 0.66, and α uses ⟨√m⟩² = 0.64. Summed over the polar modes, α is 3.56, and with a mean phonon of 48 meV the length √(ħ/2mω) is 11.1 Å. The polaron is bound by 180 meV, and its mass is 1.5.", "Holes, at a point near k = (0.34, 0.35, 0.23): the conductivity mass is 16, and α uses ⟨√m⟩² = 12. Summed over the polar modes, α is 15.48, and with a mean phonon of 48 meV the length √(ħ/2mω) is 2.5 Å. The polaron is bound by 1360 meV, and its mass is 16000. By direction and band, the masses run from about 6.8 to 29 or more, so one mass stands for them only roughly. The polaron's binding and mass count as no value, since so strongly coupled a carrier may well trap itself and hop, which a large polaron's model doesn't describe.", "Each band within 0.12 eV of an edge is calculated out to 0.4 Å⁻¹ from it, and interpolated smoothly between the calculated directions. The conductivity mass is from the carriers' mean squared speed in those bands, by Boltzmann's weights. Their kT is set to two fifths of the phonons' energy, so that a parabolic band's current would be carried at that energy.", "For the coupling and the range of masses, a band is taken as a parabola in each direction, which understates α and the polaron's mass where it flattens further out. Where it doesn't reach the phonons' energy, the parabola is fitted where it comes nearest to that, and is rough. In the coupling, a split-off band counts by its Boltzmann factor at 300 K, or is left out if it's over 0.04 eV away and flat in some direction. A polaron's mass is the conductivity mass times the factor that Feynman's whole solution gives for the ellipsoid that best fits its band."]}, "run_times": {"this_property": ["r²SCAN DFPT Γ-point phonons, permittivity and Born charges with their ground state (32 atoms, 3×3×3 k-mesh, further k-points of its own for the field's response): 95 s on 16 vCPUs (Intel Xeon).", "r²SCAN single point with band energies, 2 runs (32 atoms, 3×3×3 k-mesh): 15 s (bands at 77 k-points) and 40 s (bands at 393 k-points) on 16 vCPUs (AMD EPYC).", "r²SCAN single point with band energies (32 atoms, 3×3×3 k-mesh, bands at 1 k-point): 14 s on 4 vCPUs (AMD EPYC).", "Together these used 41 vCPU-minutes."]}}